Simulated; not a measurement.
{"formula": "NaCaMn3Si5O14(OH)", "space_group": "P-1", "property": "effective masses", "method": {"name": "r²SCAN+U without spin–orbit coupling or phonons, as the bare bands' conductivity masses, averaged over each edge's carriers at 300 K", "program": "The DFT code and BoltzTraP2 26.3.1"}, "notes": ["A carrier's mass is the harmonic mean over directions.", "The distance to the next band is the least at one k-point, among the states within 0.1 eV of the edge.", "The moments are held in their order, which a real crystal may have lost at 300 K. Another order, even of nearly the same energy, can halve or double a heavy mass.", "Values are capped at 50 mₑ. A heavier mass is only rough, and the interpolation's noise can make it far too light.", "These masses can depend strongly on the U, and with the same U two codes differed by a quarter in one of our tests. Real carriers in such a crystal may hop as small polarons, which are left out.", "The remaining notes are on the crystal's structure and ground state.", "In our tests on oxides of divalent Mn or Ni, the gap in r²SCAN with a U was mostly too narrow, by up to 1.8 eV.", "r²SCAN+U can choose the wrong magnetic order, or give one to a crystal that really has none."], "caution": "Some of these results are doubtful; see the notes after them.", "values": {"electron_mass_mₑ": 0.46, "electron_masses_by_direction_mₑ": {"at 11° from [1−1−1]": 0.44, "at 24° from [1−11]": 0.45, "at 6° from [110]": 0.47}, "electron_density_of_states_mass_mₑ": 0.45, "effective_density_of_conduction_states_at_300_K_per_cm3": 7.6e+18, "distance_to_the_next_conduction_band_of_its_spin_eV": 1.06, "hole_mass_mₑ": "over 50", "hole_masses_by_direction_mₑ": {"at 12° from [011]": "over 50", "at 14° from [01−1]": "over 50", "at 7° from the normal to the bc plane": "over 50"}, "hole_density_of_states_mass_mₑ": 21, "effective_density_of_valence_states_at_300_K_per_cm3": 2.4e+21, "distance_to_the_next_valence_band_of_its_spin_eV": 0.0}, "structure": {"cell": {"a": 6.778, "b": 7.702, "c": 11.708, "alpha": 106.85, "beta": 92.27, "gamma": 94.14}, "sites": [["Na", "2i", 0.1278, 0.3237, 0.3518], ["Ca", "2i", 0.2182, 0.7724, 0.9739], ["Mn", "2i", 0.3266, 0.9623, 0.2657], ["Mn", "2i", 0.3783, 0.1961, 0.5608], ["Mn", "2i", 0.437, 0.405, 0.8503], ["H", "2i", 0.0372, 0.0886, 0.4228], ["Si", "2i", 0.0752, 0.5455, 0.171], ["Si", "2i", 0.1447, 0.7339, 0.4422], ["Si", "2i", 0.1923, 0.0048, 0.7768], ["Si", "2i", 0.2856, 0.1969, 0.0505], ["Si", "2i", 0.3771, 0.6571, 0.6465], ["O", "2i", 0.0194, 0.0095, 0.292], ["O", "2i", 0.0608, 0.1799, 0.5076], ["O", "2i", 0.0732, 0.5843, 0.3165], ["O", "2i", 0.1213, 0.3252, 0.1269], ["O", "2i", 0.1408, 0.4562, 0.8876], ["O", "2i", 0.1641, 0.0753, 0.9222], ["O", "2i", 0.2118, 0.6135, 0.5302], ["O", "2i", 0.2523, 0.6788, 0.1475], ["O", "2i", 0.2613, 0.7939, 0.7576], ["O", "2i", 0.3188, 0.8827, 0.4356], ["O", "2i", 0.3394, 0.0449, 0.1114], ["O", "2i", 0.3644, 0.1253, 0.7348], ["O", "2i", 0.4192, 0.4728, 0.6774], ["O", "2i", 0.4306, 0.2324, 0.3843], ["O", "2i", 0.4677, 0.3262, 0.0291]], "relaxed_in": "r²SCAN+U (U = 1.7 eV on Mn)", "starting_structure": "a calculated one from the Materials Project"}, "ground_state": {"method": "r²SCAN+U", "program": "dft", "energy_above_hull_meV_per_atom": 0, "magnetic_order": "antiferromagnetic"}, "notes_on_the_results": {"notes": ["Holes: 120 mₑ at 12° from [011], 300 at 14° from [01−1] and 360 at 7° from the normal to the bc plane, with a harmonic mean of 210. Their density-of-states mass, with all bands and valleys, is 21.1 mₑ. At the edge's own wavevector, the next band of its spin lies 0.01 eV lower. Among the states within 0.1 eV of the edge, that vertical distance falls to zero.", "The magnetic cell is twice as large as the crystal's primitive cell. That folds the bands, so the next band can be the same one, brought from another wavevector."], "on_the_method": {"known_error": "We have no test on magnets or on bands as narrow as its holes', whose masses depend strongly on the functional and the U, and whose real carriers often hop as small polarons."}}, "run_times": {"this_property": ["r²SCAN+U single point with band energies, 9 runs (104 atoms, 45 k-points, spin-polarised): from 89 s (bands at 1 k-point) to 22 min (bands at 160 k-points) on 16 vCPUs, summing to 80 min.", "BoltzTraP2, band interpolation and Boltzmann transport (104 atoms, 16 bands, 388 irreducible k-points): 4 s on 4 vCPUs (AMD EPYC).", "Together these used 21 vCPU-hours."]}}